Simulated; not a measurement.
{"material": "amorphous Si₀.₆Zn₀.₄O₁.₆ on GaN", "family": "amorphous insulators on GaN and silicon carbide", "design": {"channel": "GaN", "host": "Si", "guest": "Zn", "share": 0.4, "nitrogen": 0}, "what": "one periodic stack of amorphous Si₀.₆Zn₀.₄O₁.₆ and GaN(0001), with two interfaces", "formula": "Ga120Zn20H18N120O89Si30", "method": "Quenched from the melt with the learned potential PET-MAD, and partly relaxed in r²SCAN with the channel's inner planes held. The barriers use this stack's line-up, HSE06 edges for the channel, and dielectric-dependent PBE0 edges for the vibrating glass. The channel is two mirrored halves, whose backs are capped with hydrogen and face each other across a gap.", "check_against_measurements": {"summary": "Barriers for holes were compared with 18 photoemission values from three groups, mostly of simple oxides on GaN. A change of insulator within one group's values was 0.63 eV off, against 1.03 eV for predicting no change, but among the metal oxides alone it was hardly better than predicting no change. Barriers for electrons failed the same check (1.6 eV off, no better than no change), and oxynitrides, the interface's own dipole and the other properties are unchecked.", "properties": {"barrier for holes": {"bar": "missed, with an error in a change of 0.63 eV, where 0.5 was allowed and predicting no change gives 1.03", "least_change_taken_as_resolved": "0.65 eV"}}, "failed": {"barrier for electrons": "an error in a change of 1.63 eV, against a bar of 0.50 and 1.60 for predicting no change"}}, "known_limit": "Against 12 measured cases on GaN and SiC, ten of this method's conduction edges were within about 0.8 eV, as often high as low. MgO's was about 3 eV too low, and that of an oxide of Al and Ti 1.5 eV too high. So a change in the barrier for electrons between insulators was no better than predicting none.", "caveats": ["By our own rule, a cell is partly crystallised if its cations' strongest Bragg peak is over half a perfect crystal's. Glassy ones have 0.15 to 0.4 of it, and some lie between.", "The hybrid's gaps of these glasses can miss those of real films by about 2 eV either way. Silica's is 9.9 eV against a measured 8.9 (Afanas'ev and Stesmans, 2000), and MgO's barriers on GaN are 2.3 eV for holes and 0.1 for electrons, against a measured 1.2 and 2.8 (Supardan and colleagues, 2019)."], "against_photoemission": "This very pair wasn't compared. In the check's SiO₂ on GaN, the barrier for holes is within 0.1 eV of the median of 2 series of measurements (whose values span 1.2 eV). This design may miss by another amount.", "quench_ps": 13.8, "partly_crystallised": false, "strongest_bragg_peak_of_the_cations": 0.238, "barriers_ev": {"electrons": 2.206, "holes": 1.659}, "r2scan_gap_at_one_k_point_ev": 1.853, "largest_force_left_ev_angstrom": 0.028, "structure_from_learned_potential": {"lattice_angstrom": [[9.567, 5.524, 0.0], [-9.567, 5.524, 0.0], [0.0, 0.0, 49.338]], "sites_fractional": [["Ga", 0.9999, 0.4979, 0.568], ["Ga", 0.1706, 0.8353, 0.5662], ["Ga", 0.0026, 0.9958, 0.5707], ["Ga", 0.1652, 0.3294, 0.5684], ["Ga", 0.3313, 0.6646, 0.5661], ["Ga", 0.3336, 0.1651, 0.5671], ["Ga", 0.4964, 0.503, 0.5689], ["Ga", 0.6617, 0.8282, 0.5693], ["Ga", 0.5015, 0.0012, 0.5647], ["Ga", 0.6706, 0.3404, 0.5698], ["Ga", 0.8329, 0.6709, 0.5692], ["Ga", 0.836, 0.1638, 0.5695], ["N", 0.1657, 0.6666, 0.5547], ["N", 0.3348, 0.0013, 0.5533], ["N", 0.1651, 0.1614, 0.5556], ["N", 0.3282, 0.4962, 0.5545], ["N", 0.5004, 0.8333, 0.5545], ["N", 0.5012, 0.3359, 0.5571], ["N", 0.6651, 0.6661, 0.5553], ["N", 0.8333, 0.9947, 0.5576], ["N", 0.672, 0.1722, 0.5562], ["N", 0.8345, 0.5045, 0.5563], ["N", 0.0024, 0.8331, 0.5556], ["N", 0.9974, 0.3291, 0.5553], ["Ga", 0.1663, 0.6664, 0.5155], ["Ga", 0.333, 0.0002, 0.5147], ["Ga", 0.1658, 0.1655, 0.5162], ["Ga", 0.3324, 0.4988, 0.5156], ["Ga", 0.5005, 0.8329, 0.5153], ["Ga", 0.5007, 0.3342, 0.5165], ["Ga", 0.6665, 0.6667, 0.5162], ["Ga", 0.8336, 0.9992, 0.5169], ["Ga", 0.6688, 0.1688, 0.5162], ["Ga", 0.8336, 0.501, 0.5165], ["Ga", 0.9999, 0.8335, 0.5161], ["Ga", 0.9998, 0.3326, 0.5161], ["N", 0.0, 0.5, 0.5031], ["N", 0.1667, 0.8333, 0.5031], ["N", 0.0, 0.0, 0.5031], ["N", 0.1667, 0.3333, 0.5031], ["N", 0.3333, 0.6667, 0.5031], ["N", 0.3333, 0.1667, 0.5031], ["N", 0.5, 0.5, 0.5031], ["N", 0.6667, 0.8333, 0.5031], ["N", 0.5, 0.0, 0.5031], ["N", 0.6667, 0.3333, 0.5031], ["N", 0.8333, 0.6667, 0.5031], ["N", 0.8333, 0.1667, 0.5031], ["Ga", 0.0, 0.5, 0.4634], ["Ga", 0.1667, 0.8333, 0.4634], ["Ga", 0.0, 0.0, 0.4634], ["Ga", 0.1667, 0.3333, 0.4634], ["Ga", 0.3333, 0.6667, 0.4634], ["Ga", 0.3333, 0.1667, 0.4634], ["Ga", 0.5, 0.5, 0.4634], ["Ga", 0.6667, 0.8333, 0.4634], ["Ga", 0.5, 0.0, 0.4634], ["Ga", 0.6667, 0.3333, 0.4634], ["Ga", 0.8333, 0.6667, 0.4634], ["Ga", 0.8333, 0.1667, 0.4634], ["N", 0.1667, 0.6667, 0.4504], ["N", 0.3333, 1.0, 0.4504], ["N", 0.1667, 0.1667, 0.4504], ["N", 0.3333, 0.5, 0.4504], ["N", 0.5, 0.8333, 0.4504], ["N", 0.5, 0.3333, 0.4504], ["N", 0.6667, 0.6667, 0.4504], ["N", 0.8333, 1.0, 0.4504], ["N", 0.6667, 0.1667, 0.4504], ["N", 0.8333, 0.5, 0.4504], ["N", 0.0, 0.8333, 0.4504], ["N", 1.0, 0.3333, 0.4504], ["Ga", 0.1667, 0.6667, 0.4108], ["Ga", 0.3333, 1.0, 0.4108], ["Ga", 0.1667, 0.1667, 0.4108], ["Ga", 0.3333, 0.5, 0.4108], ["Ga", 0.5, 0.8333, 0.4108], ["Ga", 0.5, 0.3333, 0.4108], ["Ga", 0.6667, 0.6667, 0.4108], ["Ga", 0.8333, 1.0, 0.4108], ["Ga", 0.6667, 0.1667, 0.4108], ["Ga", 0.8333, 0.5, 0.4108], ["Ga", 0.0, 0.8333, 0.4108], ["Ga", 1.0, 0.3333, 0.4108], ["N", 0.0, 0.5, 0.3978], ["N", 0.1667, 0.8333, 0.3978], ["N", 0.0, 0.0, 0.3978], ["N", 0.1667, 0.3333, 0.3978], ["N", 0.3333, 0.6667, 0.3978], ["N", 0.3333, 0.1667, 0.3978], ["N", 0.5, 0.5, 0.3978], ["N", 0.6667, 0.8333, 0.3978], ["N", 0.5, 0.0, 0.3978], ["N", 0.6667, 0.3333, 0.3978], ["N", 0.8333, 0.6667, 0.3978], ["N", 0.8333, 0.1667, 0.3978], ["Ga", 0.0, 0.5, 0.3581], ["Ga", 0.1667, 0.8333, 0.3581], ["Ga", 0.0, 0.0, 0.3581], ["Ga", 0.1667, 0.3333, 0.3581], ["Ga", 0.3333, 0.6667, 0.3581], ["Ga", 0.3333, 0.1667, 0.3581], ["Ga", 0.5, 0.5, 0.3581], ["Ga", 0.6667, 0.8333, 0.3581], ["Ga", 0.5, 0.0, 0.3581], ["Ga", 0.6667, 0.3333, 0.3581], ["Ga", 0.8333, 0.6667, 0.3581], ["Ga", 0.8333, 0.1667, 0.3581], ["N", 0.1667, 0.6667, 0.3451], ["N", 0.3333, 1.0, 0.3451], ["N", 0.1667, 0.1667, 0.3451], ["N", 0.3333, 0.5, 0.3451], ["N", 0.5, 0.8333, 0.3451], ["N", 0.5, 0.3333, 0.3451], ["N", 0.6667, 0.6667, 0.3451], ["N", 0.8333, 1.0, 0.3451], ["N", 0.6667, 0.1667, 0.3451], ["N", 0.8333, 0.5, 0.3451], ["N", 0.0, 0.8333, 0.3451], ["N", 1.0, 0.3333, 0.3451], ["H", 0.3333, 1.0, 0.3245], ["H", 0.1667, 0.1667, 0.3245], ["H", 0.3333, 0.5, 0.3245], ["H", 0.5, 0.8333, 0.3245], ["H", 0.6667, 0.6667, 0.3245], ["H", 0.6667, 0.1667, 0.3245], ["H", 0.8333, 0.5, 0.3245], ["H", 0.0, 0.8333, 0.3245], ["H", 1.0, 0.3333, 0.3245], ["Ga", 0.9927, 0.4985, 0.9997], ["Ga", 0.1674, 0.8351, 0.0004], ["Ga", 0.9996, 0.9997, 0.0016], ["Ga", 0.1673, 0.3351, 0.9994], ["Ga", 0.3267, 0.6599, 0.9986], ["Ga", 0.3345, 0.1702, 0.9997], ["Ga", 0.5006, 0.4978, 0.0016], ["Ga", 0.662, 0.828, 0.999], ["Ga", 0.5109, 0.013, 0.997], ["Ga", 0.665, 0.3367, 0.0019], ["Ga", 0.8345, 0.6677, 0.0017], ["Ga", 0.8361, 0.1679, 0.0018], ["N", 0.1643, 0.6651, 0.012], ["N", 0.3391, 0.0026, 0.0113], ["N", 0.1647, 0.1674, 0.0126], ["N", 0.3346, 0.5012, 0.013], ["N", 0.4957, 0.8343, 0.01], ["N", 0.4974, 0.3331, 0.0154], ["N", 0.6662, 0.6676, 0.0133], ["N", 0.8293, 0.9956, 0.0128], ["N", 0.6707, 0.1702, 0.0136], ["N", 0.8308, 0.502, 0.0145], ["N", 0.0014, 0.8351, 0.0145], ["N", 0.0007, 0.3356, 0.0132], ["Ga", 0.1664, 0.6662, 0.0521], ["Ga", 0.3351, 0.001, 0.0517], ["Ga", 0.1671, 0.1673, 0.0524], ["Ga", 0.3336, 0.5002, 0.0525], ["Ga", 0.4992, 0.8338, 0.0513], ["Ga", 0.4996, 0.3333, 0.0535], ["Ga", 0.6666, 0.6669, 0.0528], ["Ga", 0.8326, 0.9988, 0.0527], ["Ga", 0.6666, 0.1667, 0.0528], ["Ga", 0.8331, 0.5001, 0.0532], ["Ga", 0.0003, 0.8335, 0.0533], ["Ga", 0.0005, 0.3341, 0.0526], ["N", 0.0, 0.5, 0.0656], ["N", 0.1667, 0.8333, 0.0656], ["N", 0.0, 0.0, 0.0656], ["N", 0.1667, 0.3333, 0.0656], ["N", 0.3333, 0.6667, 0.0656], ["N", 0.3333, 0.1667, 0.0656], ["N", 0.5, 0.5, 0.0656], ["N", 0.6667, 0.8333, 0.0656], ["N", 0.5, 0.0, 0.0656], ["N", 0.6667, 0.3333, 0.0656], ["N", 0.8333, 0.6667, 0.0656], ["N", 0.8333, 0.1667, 0.0656], ["Ga", 0.0, 0.5, 0.1053], ["Ga", 0.1667, 0.8333, 0.1053], ["Ga", 0.0, 0.0, 0.1053], ["Ga", 0.1667, 0.3333, 0.1053], ["Ga", 0.3333, 0.6667, 0.1053], ["Ga", 0.3333, 0.1667, 0.1053], ["Ga", 0.5, 0.5, 0.1053], ["Ga", 0.6667, 0.8333, 0.1053], ["Ga", 0.5, 0.0, 0.1053], ["Ga", 0.6667, 0.3333, 0.1053], ["Ga", 0.8333, 0.6667, 0.1053], ["Ga", 0.8333, 0.1667, 0.1053], ["N", 0.1667, 0.6667, 0.1183], ["N", 0.3333, 1.0, 0.1183], ["N", 0.1667, 0.1667, 0.1183], ["N", 0.3333, 0.5, 0.1183], ["N", 0.5, 0.8333, 0.1183], ["N", 0.5, 0.3333, 0.1183], ["N", 0.6667, 0.6667, 0.1183], ["N", 0.8333, 1.0, 0.1183], ["N", 0.6667, 0.1667, 0.1183], ["N", 0.8333, 0.5, 0.1183], ["N", 0.0, 0.8333, 0.1183], ["N", 1.0, 0.3333, 0.1183], ["Ga", 0.1667, 0.6667, 0.1579], ["Ga", 0.3333, 1.0, 0.1579], ["Ga", 0.1667, 0.1667, 0.1579], ["Ga", 0.3333, 0.5, 0.1579], ["Ga", 0.5, 0.8333, 0.1579], ["Ga", 0.5, 0.3333, 0.1579], ["Ga", 0.6667, 0.6667, 0.1579], ["Ga", 0.8333, 1.0, 0.1579], ["Ga", 0.6667, 0.1667, 0.1579], ["Ga", 0.8333, 0.5, 0.1579], ["Ga", 0.0, 0.8333, 0.1579], ["Ga", 1.0, 0.3333, 0.1579], ["N", 0.0, 0.5, 0.1709], ["N", 0.1667, 0.8333, 0.1709], ["N", 0.0, 0.0, 0.1709], ["N", 0.1667, 0.3333, 0.1709], ["N", 0.3333, 0.6667, 0.1709], ["N", 0.3333, 0.1667, 0.1709], ["N", 0.5, 0.5, 0.1709], ["N", 0.6667, 0.8333, 0.1709], ["N", 0.5, 0.0, 0.1709], ["N", 0.6667, 0.3333, 0.1709], ["N", 0.8333, 0.6667, 0.1709], ["N", 0.8333, 0.1667, 0.1709], ["Ga", 0.0, 0.5, 0.2106], ["Ga", 0.1667, 0.8333, 0.2106], ["Ga", 0.0, 0.0, 0.2106], ["Ga", 0.1667, 0.3333, 0.2106], ["Ga", 0.3333, 0.6667, 0.2106], ["Ga", 0.3333, 0.1667, 0.2106], ["Ga", 0.5, 0.5, 0.2106], ["Ga", 0.6667, 0.8333, 0.2106], ["Ga", 0.5, 0.0, 0.2106], ["Ga", 0.6667, 0.3333, 0.2106], ["Ga", 0.8333, 0.6667, 0.2106], ["Ga", 0.8333, 0.1667, 0.2106], ["N", 0.1667, 0.6667, 0.2235], ["N", 0.3333, 1.0, 0.2235], ["N", 0.1667, 0.1667, 0.2235], ["N", 0.3333, 0.5, 0.2235], ["N", 0.5, 0.8333, 0.2235], ["N", 0.5, 0.3333, 0.2235], ["N", 0.6667, 0.6667, 0.2235], ["N", 0.8333, 1.0, 0.2235], ["N", 0.6667, 0.1667, 0.2235], ["N", 0.8333, 0.5, 0.2235], ["N", 0.0, 0.8333, 0.2235], ["N", 1.0, 0.3333, 0.2235], ["H", 0.3333, 1.0, 0.2442], ["H", 0.1667, 0.1667, 0.2442], ["H", 0.3333, 0.5, 0.2442], ["H", 0.5, 0.8333, 0.2442], ["H", 0.6667, 0.6667, 0.2442], ["H", 0.6667, 0.1667, 0.2442], ["H", 0.8333, 0.5, 0.2442], ["H", 0.0, 0.8333, 0.2442], ["H", 1.0, 0.3333, 0.2442], ["O", 0.6313, 0.3189, 0.966], ["O", 0.4937, 0.7306, 0.7974], ["Si", 0.3978, 0.1194, 0.7166], ["Si", 0.3437, 0.0012, 0.615], ["O", 0.6557, 0.172, 0.7806], ["Si", 0.2921, 0.165, 0.8641], ["Si", 0.9873, 0.6338, 0.6622], ["O", 0.3451, 0.2201, 0.7063], ["O", 0.9984, 0.663, 0.79], ["Zn", 0.9594, 0.2586, 0.7805], ["Zn", 0.7304, 0.9651, 0.6327], ["Si", 0.9294, 0.0044, 0.8092], ["O", 0.1893, 0.4149, 0.8679], ["Si", 0.4735, 0.6657, 0.6176], ["O", 0.964, 0.9366, 0.8351], ["Zn", 0.0868, 0.7986, 0.7167], ["Si", 0.5354, 0.6973, 0.8613], ["O", 0.341, 0.4191, 0.6775], ["O", 0.9438, 0.4982, 0.9649], ["O", 0.9995, 0.4394, 0.7673], ["O", 0.4513, 0.8645, 0.9109], ["O", 0.6103, 0.2491, 0.654], ["O", 0.137, 0.8432, 0.9644], ["O", 0.025, 0.4981, 0.6042], ["O", 0.9429, 0.8157, 0.7347], ["O", 0.5148, 0.3451, 0.9212], ["Zn", 0.1506, 0.3124, 0.8358], ["Zn", 0.1738, 0.1648, 0.6243], ["O", 0.4264, 0.1463, 0.8634], ["O", 0.1108, 0.221, 0.6985], ["Si", 0.5951, 0.9523, 0.8954], ["Zn", 0.824, 0.975, 0.9476], ["O", 0.1416, 0.4759, 0.7032], ["O", 0.1394, 0.6454, 0.6571], ["O", 0.2147, 0.8522, 0.6039], ["O", 0.8277, 0.8759, 0.6478], ["O", 0.2276, 0.6675, 0.8078], ["Si", 0.3098, 0.4262, 0.8872], ["Si", 0.0493, 0.3219, 0.6894], ["O", 0.0818, 0.4722, 0.9261], ["O", 0.7323, 0.6461, 0.9073], ["O", 0.072, 0.3565, 0.6575], ["O", 0.4769, 0.536, 0.604], ["O", 0.4916, 0.0266, 0.6017], ["O", 0.6788, 0.6477, 0.6973], ["O", 0.3059, 0.4718, 0.8114], ["Si", 0.8994, 0.505, 0.7764], ["O", 0.8057, 0.41, 0.8011], ["O", 0.8309, 0.5324, 0.7505], ["O", 0.8566, 0.4869, 0.6507], ["O", 0.989, 0.8346, 0.9208], ["O", 0.1401, 0.2903, 0.6043], ["Si", 0.5029, 0.3324, 0.9526], ["O", 0.9946, 0.1768, 0.8113], ["O", 0.7224, 0.0332, 0.9198], ["O", 0.6244, 0.8409, 0.8786], ["O", 0.8504, 0.7041, 0.9645], ["Si", 0.1509, 0.7592, 0.8051], ["Zn", 0.5355, 0.5434, 0.671], ["O", 0.3144, 0.4814, 0.9181], ["O", 0.5331, 0.3204, 0.7986], ["O", 0.3188, 0.1271, 0.6044], ["O", 0.6824, 0.3604, 0.8709], ["O", 0.4701, 0.0687, 0.6942], ["O", 0.9939, 0.7698, 0.6465], ["O", 0.1671, 0.3618, 0.9635], ["Zn", 0.4741, 0.8132, 0.9451], ["O", 0.7051, 0.6855, 0.7856], ["O", 0.2697, 0.2234, 0.8351], ["O", 0.1959, 0.7285, 0.739], ["O", 0.8279, 0.1512, 0.608], ["Zn", 0.1052, 0.5308, 0.7357], ["Zn", 0.1737, 0.668, 0.6192], ["Zn", 0.7952, 0.6149, 0.7198], ["Zn", 0.7786, 0.8321, 0.6861], ["O", 0.4502, 0.6581, 0.65], ["O", 0.2652, 0.9754, 0.7303], ["Si", 0.5799, 0.1013, 0.7529], ["Zn", 0.8869, 0.756, 0.7731], ["Zn", 0.6198, 0.4532, 0.8926], ["O", 0.6933, 0.3495, 0.6078], ["O", 0.3412, 0.6753, 0.6038], ["O", 0.3539, 0.2107, 0.9641], ["O", 0.9152, 0.5648, 0.9132], ["Si", 0.651, 0.7604, 0.8057], ["O", 0.2219, 0.1477, 0.659], ["O", 0.5269, 0.489, 0.9645], ["O", 0.3717, 0.0018, 0.6469], ["O", 0.474, 0.5457, 0.8769], ["O", 0.5676, 0.0402, 0.9594], ["O", 0.9467, 0.7464, 0.8718], ["O", 0.304, 0.2755, 0.887], ["Si", 0.2915, 0.8768, 0.7535], ["O", 0.7958, 0.2967, 0.9289], ["O", 0.6478, 0.8087, 0.9601], ["Si", 0.8316, 0.1187, 0.7215], ["Zn", 0.0061, 0.3318, 0.6213], ["O", 0.4003, 0.6935, 0.8468], ["Si", 0.5929, 0.2014, 0.8623], ["O", 0.6334, 0.6962, 0.8367], ["Si", 0.8969, 0.6939, 0.9027], ["O", 0.9656, 0.6472, 0.6943], ["O", 0.8882, 0.2435, 0.6993], ["Si", 0.0487, 0.8782, 0.8526], ["O", 0.9374, 0.1577, 0.7476], ["Si", 0.7191, 0.1448, 0.9435], ["Si", 0.2571, 0.2528, 0.6834], ["O", 0.1606, 0.0093, 0.8701], ["Si", 0.6951, 0.4081, 0.6395], ["O", 0.6153, 0.8131, 0.6068], ["Si", 0.3545, 0.6375, 0.8158], ["O", 0.8267, 0.7078, 0.605], ["O", 0.837, 0.1472, 0.9643], ["O", 0.2366, 0.8849, 0.7833], ["O", 0.7594, 0.9304, 0.8071], ["O", 0.616, 0.0835, 0.8778], ["Si", 0.5207, 0.084, 0.6633], ["O", 0.0125, 0.973, 0.6088], ["O", 0.6197, 0.4924, 0.6439], ["Zn", 0.2581, 0.5455, 0.6666], ["O", 0.5084, 0.1882, 0.7409], ["Zn", 0.4126, 0.3722, 0.8122], ["Zn", 0.6693, 0.1653, 0.6189], ["Zn", 0.9571, 0.9908, 0.7436], ["Si", 0.9142, 0.8277, 0.627], ["Si", 0.9313, 0.4566, 0.9336], ["O", 0.6861, 0.1004, 0.7313], ["O", 0.6327, 0.1897, 0.8309], ["O", 0.3143, 0.6381, 0.9598], ["Si", 0.6467, 0.276, 0.8039], ["O", 0.1263, 0.8214, 0.8323], ["O", 0.9857, 0.9757, 0.963], ["O", 0.4567, 0.938, 0.7552], ["O", 0.9864, 0.9645, 0.7822], ["Zn", 0.6675, 0.6463, 0.944], ["Si", 0.2166, 0.4862, 0.9421], ["O", 0.6241, 0.0283, 0.6538], ["O", 0.8224, 0.977, 0.7109], ["Si", 0.9993, 0.8382, 0.9533]]}, "structure_after_r2scan": {"lattice_angstrom": [[9.567, 5.524, 0.0], [-9.567, 5.524, 0.0], [0.0, 0.0, 49.338]], "sites_fractional": [["Ga", 0.001, 0.4979, 0.5685], ["Ga", 0.1714, 0.8354, 0.5665], ["Ga", 0.0035, 0.9959, 0.571], ["Ga", 0.1661, 0.3297, 0.5689], ["Ga", 0.3322, 0.6649, 0.5665], ["Ga", 0.3341, 0.1654, 0.5672], ["Ga", 0.4973, 0.5035, 0.5691], ["Ga", 0.6625, 0.8285, 0.5695], ["Ga", 0.5022, 0.0015, 0.5648], ["Ga", 0.6714, 0.3404, 0.5704], ["Ga", 0.8337, 0.6715, 0.5693], ["Ga", 0.8374, 0.164, 0.5699], ["N", 0.1667, 0.6668, 0.555], ["N", 0.3355, 0.0016, 0.5534], ["N", 0.1657, 0.1617, 0.5558], ["N", 0.329, 0.4966, 0.5547], ["N", 0.5011, 0.8335, 0.5546], ["N", 0.5022, 0.3364, 0.5573], ["N", 0.6658, 0.6666, 0.5554], ["N", 0.8342, 0.9948, 0.5578], ["N", 0.6731, 0.1727, 0.5564], ["N", 0.8352, 0.5043, 0.5566], ["N", 0.0036, 0.8337, 0.5557], ["N", 0.9986, 0.3294, 0.5555], ["Ga", 0.1664, 0.6664, 0.5157], ["Ga", 0.3331, 0.0002, 0.5148], ["Ga", 0.1658, 0.1657, 0.5163], ["Ga", 0.3324, 0.4988, 0.5158], ["Ga", 0.5006, 0.8329, 0.5154], ["Ga", 0.5009, 0.3344, 0.5167], ["Ga", 0.6665, 0.6668, 0.5162], ["Ga", 0.8337, 0.9991, 0.5171], ["Ga", 0.6691, 0.169, 0.5164], ["Ga", 0.8336, 0.501, 0.5167], ["Ga", 0.0001, 0.8337, 0.5162], ["Ga", 0.9999, 0.3327, 0.5163], ["N", 0.0, 0.5, 0.5031], ["N", 0.1667, 0.8333, 0.5031], ["N", 0.0, 0.0, 0.5031], ["N", 0.1667, 0.3333, 0.5031], ["N", 0.3333, 0.6667, 0.5031], ["N", 0.3333, 0.1667, 0.5031], ["N", 0.5, 0.5, 0.5031], ["N", 0.6667, 0.8333, 0.5031], ["N", 0.5, 0.0, 0.5031], ["N", 0.6667, 0.3333, 0.5031], ["N", 0.8333, 0.6667, 0.5031], ["N", 0.8333, 0.1667, 0.5031], ["Ga", 0.0, 0.5, 0.4634], ["Ga", 0.1667, 0.8333, 0.4634], ["Ga", 0.0, 0.0, 0.4634], ["Ga", 0.1667, 0.3333, 0.4634], ["Ga", 0.3333, 0.6667, 0.4634], ["Ga", 0.3333, 0.1667, 0.4634], ["Ga", 0.5, 0.5, 0.4634], ["Ga", 0.6667, 0.8333, 0.4634], ["Ga", 0.5, 0.0, 0.4634], ["Ga", 0.6667, 0.3333, 0.4634], ["Ga", 0.8333, 0.6667, 0.4634], ["Ga", 0.8333, 0.1667, 0.4634], ["N", 0.1667, 0.6667, 0.4504], ["N", 0.3333, 1.0, 0.4504], ["N", 0.1667, 0.1667, 0.4504], ["N", 0.3333, 0.5, 0.4504], ["N", 0.5, 0.8333, 0.4504], ["N", 0.5, 0.3333, 0.4504], ["N", 0.6667, 0.6667, 0.4504], ["N", 0.8333, 1.0, 0.4504], ["N", 0.6667, 0.1667, 0.4504], ["N", 0.8333, 0.5, 0.4504], ["N", 0.0, 0.8333, 0.4504], ["N", 1.0, 0.3333, 0.4504], ["Ga", 0.1667, 0.6667, 0.4108], ["Ga", 0.3333, 1.0, 0.4108], ["Ga", 0.1667, 0.1667, 0.4108], ["Ga", 0.3333, 0.5, 0.4108], ["Ga", 0.5, 0.8333, 0.4108], ["Ga", 0.5, 0.3333, 0.4108], ["Ga", 0.6667, 0.6667, 0.4108], ["Ga", 0.8333, 1.0, 0.4108], ["Ga", 0.6667, 0.1667, 0.4108], ["Ga", 0.8333, 0.5, 0.4108], ["Ga", 0.0, 0.8333, 0.4108], ["Ga", 1.0, 0.3333, 0.4108], ["N", 0.0, 0.5, 0.3978], ["N", 0.1667, 0.8333, 0.3978], ["N", 0.0, 0.0, 0.3978], ["N", 0.1667, 0.3333, 0.3978], ["N", 0.3333, 0.6667, 0.3978], ["N", 0.3333, 0.1667, 0.3978], ["N", 0.5, 0.5, 0.3978], ["N", 0.6667, 0.8333, 0.3978], ["N", 0.5, 0.0, 0.3978], ["N", 0.6667, 0.3333, 0.3978], ["N", 0.8333, 0.6667, 0.3978], ["N", 0.8333, 0.1667, 0.3978], ["Ga", 0.0, 0.5, 0.3581], ["Ga", 0.1667, 0.8333, 0.3581], ["Ga", 0.0, 0.0, 0.3581], ["Ga", 0.1667, 0.3333, 0.3581], ["Ga", 0.3333, 0.6667, 0.3581], ["Ga", 0.3333, 0.1667, 0.3581], ["Ga", 0.5, 0.5, 0.3581], ["Ga", 0.6667, 0.8333, 0.3581], ["Ga", 0.5, 0.0, 0.3581], ["Ga", 0.6667, 0.3333, 0.3581], ["Ga", 0.8333, 0.6667, 0.3581], ["Ga", 0.8333, 0.1667, 0.3581], ["N", 0.1667, 0.6667, 0.3451], ["N", 0.3333, 1.0, 0.3451], ["N", 0.1667, 0.1667, 0.3451], ["N", 0.3333, 0.5, 0.3451], ["N", 0.5, 0.8333, 0.3451], ["N", 0.5, 0.3333, 0.3451], ["N", 0.6667, 0.6667, 0.3451], ["N", 0.8333, 1.0, 0.3451], ["N", 0.6667, 0.1667, 0.3451], ["N", 0.8333, 0.5, 0.3451], ["N", 0.0, 0.8333, 0.3451], ["N", 1.0, 0.3333, 0.3451], ["H", 0.3333, 1.0, 0.3245], ["H", 0.1667, 0.1667, 0.3245], ["H", 0.3333, 0.5, 0.3245], ["H", 0.5, 0.8333, 0.3245], ["H", 0.6667, 0.6667, 0.3245], ["H", 0.6667, 0.1667, 0.3245], ["H", 0.8333, 0.5, 0.3245], ["H", 0.0, 0.8333, 0.3245], ["H", 1.0, 0.3333, 0.3245], ["Ga", 0.9924, 0.4975, 0.9996], ["Ga", 0.1673, 0.8344, 0.0004], ["Ga", 0.9995, 0.999, 0.0014], ["Ga", 0.1674, 0.3347, 0.9995], ["Ga", 0.3265, 0.6588, 0.9984], ["Ga", 0.3344, 0.1697, 0.9996], ["Ga", 0.5007, 0.4968, 0.0016], ["Ga", 0.6619, 0.827, 0.9988], ["Ga", 0.5106, 0.0117, 0.997], ["Ga", 0.6648, 0.3353, 0.0018], ["Ga", 0.8343, 0.6671, 0.0019], ["Ga", 0.836, 0.1669, 0.0016], ["N", 0.1644, 0.6643, 0.0119], ["N", 0.339, 0.002, 0.0113], ["N", 0.1647, 0.1667, 0.0126], ["N", 0.3349, 0.5007, 0.013], ["N", 0.4957, 0.8332, 0.0099], ["N", 0.4976, 0.3323, 0.0154], ["N", 0.6662, 0.667, 0.0133], ["N", 0.8294, 0.9948, 0.0127], ["N", 0.6708, 0.1691, 0.0135], ["N", 0.8308, 0.5011, 0.0144], ["N", 0.0014, 0.8348, 0.0145], ["N", 0.0005, 0.3347, 0.0131], ["Ga", 0.1663, 0.6661, 0.052], ["Ga", 0.335, 0.0009, 0.0516], ["Ga", 0.167, 0.1672, 0.0523], ["Ga", 0.3336, 0.5002, 0.0524], ["Ga", 0.499, 0.8336, 0.0512], ["Ga", 0.4996, 0.3332, 0.0535], ["Ga", 0.6666, 0.6668, 0.0527], ["Ga", 0.8325, 0.9987, 0.0525], ["Ga", 0.6667, 0.1667, 0.0527], ["Ga", 0.8329, 0.5, 0.0532], ["Ga", 0.0003, 0.8335, 0.0533], ["Ga", 0.0004, 0.334, 0.0525], ["N", 0.0, 0.5, 0.0656], ["N", 0.1667, 0.8333, 0.0656], ["N", 0.0, 0.0, 0.0656], ["N", 0.1667, 0.3333, 0.0656], ["N", 0.3333, 0.6667, 0.0656], ["N", 0.3333, 0.1667, 0.0656], ["N", 0.5, 0.5, 0.0656], ["N", 0.6667, 0.8333, 0.0656], ["N", 0.5, 0.0, 0.0656], ["N", 0.6667, 0.3333, 0.0656], ["N", 0.8333, 0.6667, 0.0656], ["N", 0.8333, 0.1667, 0.0656], ["Ga", 0.0, 0.5, 0.1053], ["Ga", 0.1667, 0.8333, 0.1053], ["Ga", 0.0, 0.0, 0.1053], ["Ga", 0.1667, 0.3333, 0.1053], ["Ga", 0.3333, 0.6667, 0.1053], ["Ga", 0.3333, 0.1667, 0.1053], ["Ga", 0.5, 0.5, 0.1053], ["Ga", 0.6667, 0.8333, 0.1053], ["Ga", 0.5, 0.0, 0.1053], ["Ga", 0.6667, 0.3333, 0.1053], ["Ga", 0.8333, 0.6667, 0.1053], ["Ga", 0.8333, 0.1667, 0.1053], ["N", 0.1667, 0.6667, 0.1183], ["N", 0.3333, 1.0, 0.1183], ["N", 0.1667, 0.1667, 0.1183], ["N", 0.3333, 0.5, 0.1183], ["N", 0.5, 0.8333, 0.1183], ["N", 0.5, 0.3333, 0.1183], ["N", 0.6667, 0.6667, 0.1183], ["N", 0.8333, 1.0, 0.1183], ["N", 0.6667, 0.1667, 0.1183], ["N", 0.8333, 0.5, 0.1183], ["N", 0.0, 0.8333, 0.1183], ["N", 1.0, 0.3333, 0.1183], ["Ga", 0.1667, 0.6667, 0.1579], ["Ga", 0.3333, 1.0, 0.1579], ["Ga", 0.1667, 0.1667, 0.1579], ["Ga", 0.3333, 0.5, 0.1579], ["Ga", 0.5, 0.8333, 0.1579], ["Ga", 0.5, 0.3333, 0.1579], ["Ga", 0.6667, 0.6667, 0.1579], ["Ga", 0.8333, 1.0, 0.1579], ["Ga", 0.6667, 0.1667, 0.1579], ["Ga", 0.8333, 0.5, 0.1579], ["Ga", 0.0, 0.8333, 0.1579], ["Ga", 1.0, 0.3333, 0.1579], ["N", 0.0, 0.5, 0.1709], ["N", 0.1667, 0.8333, 0.1709], ["N", 0.0, 0.0, 0.1709], ["N", 0.1667, 0.3333, 0.1709], ["N", 0.3333, 0.6667, 0.1709], ["N", 0.3333, 0.1667, 0.1709], ["N", 0.5, 0.5, 0.1709], ["N", 0.6667, 0.8333, 0.1709], ["N", 0.5, 0.0, 0.1709], ["N", 0.6667, 0.3333, 0.1709], ["N", 0.8333, 0.6667, 0.1709], ["N", 0.8333, 0.1667, 0.1709], ["Ga", 0.0, 0.5, 0.2106], ["Ga", 0.1667, 0.8333, 0.2106], ["Ga", 0.0, 0.0, 0.2106], ["Ga", 0.1667, 0.3333, 0.2106], ["Ga", 0.3333, 0.6667, 0.2106], ["Ga", 0.3333, 0.1667, 0.2106], ["Ga", 0.5, 0.5, 0.2106], ["Ga", 0.6667, 0.8333, 0.2106], ["Ga", 0.5, 0.0, 0.2106], ["Ga", 0.6667, 0.3333, 0.2106], ["Ga", 0.8333, 0.6667, 0.2106], ["Ga", 0.8333, 0.1667, 0.2106], ["N", 0.1667, 0.6667, 0.2235], ["N", 0.3333, 1.0, 0.2235], ["N", 0.1667, 0.1667, 0.2235], ["N", 0.3333, 0.5, 0.2235], ["N", 0.5, 0.8333, 0.2235], ["N", 0.5, 0.3333, 0.2235], ["N", 0.6667, 0.6667, 0.2235], ["N", 0.8333, 1.0, 0.2235], ["N", 0.6667, 0.1667, 0.2235], ["N", 0.8333, 0.5, 0.2235], ["N", 0.0, 0.8333, 0.2235], ["N", 1.0, 0.3333, 0.2235], ["H", 0.3333, 1.0, 0.2442], ["H", 0.1667, 0.1667, 0.2442], ["H", 0.3333, 0.5, 0.2442], ["H", 0.5, 0.8333, 0.2442], ["H", 0.6667, 0.6667, 0.2442], ["H", 0.6667, 0.1667, 0.2442], ["H", 0.8333, 0.5, 0.2442], ["H", 0.0, 0.8333, 0.2442], ["H", 1.0, 0.3333, 0.2442], ["O", 0.6301, 0.3152, 0.9661], ["O", 0.4927, 0.721, 0.7974], ["Si", 0.4009, 0.1164, 0.7174], ["Si", 0.3456, 0.0026, 0.615], ["O", 0.6779, 0.1816, 0.7791], ["Si", 0.2882, 0.1575, 0.8633], ["Si", 0.9894, 0.635, 0.6627], ["O", 0.3469, 0.2173, 0.7076], ["O", 0.0001, 0.6616, 0.7912], ["Zn", 0.9306, 0.2417, 0.7818], ["Zn", 0.7324, 0.9656, 0.6332], ["Si", 0.9266, 0.0003, 0.8098], ["O", 0.1878, 0.408, 0.8681], ["Si", 0.475, 0.6665, 0.618], ["O", 0.9587, 0.9283, 0.8354], ["Zn", 0.0897, 0.789, 0.7192], ["Si", 0.5353, 0.6929, 0.8613], ["O", 0.3483, 0.4253, 0.6802], ["O", 0.9424, 0.4929, 0.9648], ["O", 0.9961, 0.4335, 0.7699], ["O", 0.4487, 0.8623, 0.9109], ["O", 0.6088, 0.2548, 0.656], ["O", 0.1359, 0.8404, 0.9643], ["O", 0.0273, 0.4985, 0.6046], ["O", 0.949, 0.8152, 0.7361], ["O", 0.5184, 0.3462, 0.9212], ["Zn", 0.1449, 0.3065, 0.8357], ["Zn", 0.1785, 0.1686, 0.625], ["O", 0.4182, 0.1317, 0.8614], ["O", 0.117, 0.2273, 0.7001], ["Si", 0.5919, 0.9488, 0.895], ["Zn", 0.8237, 0.9719, 0.947], ["O", 0.1414, 0.4792, 0.7049], ["O", 0.1416, 0.6465, 0.6577], ["O", 0.2165, 0.8531, 0.6041], ["O", 0.8296, 0.8759, 0.6479], ["O", 0.2286, 0.6638, 0.8084], ["Si", 0.3101, 0.421, 0.887], ["Si", 0.0523, 0.3255, 0.6908], ["O", 0.0819, 0.469, 0.9259], ["O", 0.7299, 0.6404, 0.9071], ["O", 0.0755, 0.3591, 0.6588], ["O", 0.4784, 0.5369, 0.6042], ["O", 0.4928, 0.0272, 0.6017], ["O", 0.6827, 0.6475, 0.6982], ["O", 0.3038, 0.464, 0.8116], ["Si", 0.8994, 0.5043, 0.7776], ["O", 0.799, 0.4151, 0.8022], ["O", 0.8363, 0.5316, 0.7509], ["O", 0.8589, 0.4873, 0.6512], ["O", 0.9854, 0.8286, 0.9208], ["O", 0.1434, 0.2929, 0.6048], ["Si", 0.5025, 0.3297, 0.9524], ["O", 0.9854, 0.171, 0.8124], ["O", 0.7191, 0.0294, 0.9195], ["O", 0.6216, 0.8359, 0.879], ["O", 0.8497, 0.7009, 0.9646], ["Si", 0.1528, 0.7566, 0.8062], ["Zn", 0.5404, 0.5459, 0.6717], ["O", 0.3133, 0.4746, 0.918], ["O", 0.5225, 0.3019, 0.797], ["O", 0.3205, 0.1286, 0.6046], ["O", 0.6692, 0.3525, 0.869], ["O", 0.4677, 0.0629, 0.6944], ["O", 0.9948, 0.7695, 0.6466], ["O", 0.1675, 0.3597, 0.9635], ["Zn", 0.4758, 0.8098, 0.9447], ["O", 0.7085, 0.6807, 0.7863], ["O", 0.262, 0.2142, 0.8345], ["O", 0.2032, 0.726, 0.7415], ["O", 0.8308, 0.1513, 0.6084], ["Zn", 0.1084, 0.5252, 0.7388], ["Zn", 0.1757, 0.6689, 0.6199], ["Zn", 0.7988, 0.6152, 0.7208], ["Zn", 0.7883, 0.83, 0.6864], ["O", 0.4523, 0.6589, 0.6504], ["O", 0.2719, 0.9742, 0.7322], ["Si", 0.5884, 0.0988, 0.7528], ["Zn", 0.8923, 0.7578, 0.7743], ["Zn", 0.6111, 0.4488, 0.891], ["O", 0.6926, 0.3474, 0.6087], ["O", 0.3426, 0.6757, 0.6042], ["O", 0.3537, 0.2079, 0.964], ["O", 0.9142, 0.5604, 0.9133], ["Si", 0.6507, 0.7539, 0.8059], ["O", 0.2296, 0.1584, 0.6598], ["O", 0.5264, 0.486, 0.9646], ["O", 0.3739, 0.0055, 0.6469], ["O", 0.4746, 0.5416, 0.8771], ["O", 0.5663, 0.0368, 0.9594], ["O", 0.9438, 0.74, 0.8718], ["O", 0.3102, 0.273, 0.8861], ["Si", 0.2971, 0.8767, 0.7556], ["O", 0.7955, 0.2929, 0.9287], ["O", 0.648, 0.8056, 0.96], ["Si", 0.8347, 0.1139, 0.7216], ["Zn", 0.0101, 0.3342, 0.6225], ["O", 0.3996, 0.6867, 0.8469], ["Si", 0.5859, 0.1924, 0.8607], ["O", 0.6347, 0.6931, 0.8371], ["Si", 0.8942, 0.6882, 0.9026], ["O", 0.9679, 0.6496, 0.6947], ["O", 0.8905, 0.244, 0.7005], ["Si", 0.0458, 0.8732, 0.8531], ["O", 0.9335, 0.1529, 0.7486], ["Si", 0.7172, 0.1409, 0.9434], ["Si", 0.2629, 0.2581, 0.6851], ["O", 0.1542, 0.0058, 0.8708], ["Si", 0.6968, 0.4095, 0.6403], ["O", 0.6167, 0.8141, 0.6071], ["Si", 0.3535, 0.6299, 0.8159], ["O", 0.8283, 0.7095, 0.6049], ["O", 0.8346, 0.1423, 0.9642], ["O", 0.2379, 0.8844, 0.7849], ["O", 0.7564, 0.9245, 0.807], ["O", 0.6127, 0.0789, 0.8771], ["Si", 0.5218, 0.0879, 0.6636], ["O", 0.0157, 0.9743, 0.6092], ["O", 0.6256, 0.4987, 0.6441], ["Zn", 0.2621, 0.5489, 0.6681], ["O", 0.5191, 0.187, 0.7405], ["Zn", 0.4029, 0.3561, 0.8106], ["Zn", 0.6713, 0.165, 0.6191], ["Zn", 0.9625, 0.9908, 0.7444], ["Si", 0.9161, 0.8283, 0.627], ["Si", 0.9309, 0.4524, 0.9334], ["O", 0.6821, 0.0804, 0.7306], ["O", 0.6298, 0.1811, 0.8295], ["O", 0.3148, 0.6352, 0.9595], ["Si", 0.6463, 0.2726, 0.8031], ["O", 0.1284, 0.8187, 0.8335], ["O", 0.9841, 0.9722, 0.9629], ["O", 0.4623, 0.9405, 0.7586], ["O", 0.989, 0.9654, 0.7831], ["Zn", 0.6671, 0.6404, 0.9438], ["Si", 0.2169, 0.4828, 0.9418], ["O", 0.6278, 0.0361, 0.6532], ["O", 0.8377, 0.9798, 0.71], ["Si", 0.998, 0.8347, 0.9532]]}, "definitions": "The barrier for holes is the channel's valence edge less the insulator's, and that for electrons is the insulator's conduction edge less the channel's. By our own rule, the glass's valence edge passes over one filled level for every 20 anions, which in oxides usually puts it 0.2 to 0.7 eV under the highest, and with nitrogen can put it further. Its conduction edge passes over up to as many empty levels that are spread over fewer than ten atoms.", "run_times": ["r²SCAN and HSE06 on the channel's crystal (4 atoms): 11 s on 16 vCPUs (Intel Xeon).", "melt, quench and vibrations of the glass with PET-MAD, 6 runs (122 atoms): 2,697 to 2,878 s each on 4 vCPUs (AMD EPYC).", "r²SCAN relaxation of the glass in the DFT code, 6 runs (122 atoms): 126 to 571 s each on 16 vCPUs (AMD EPYC).", "levels of the glass in the DFT code, once with HSE06 and twice with dielectric-dependent PBE0, 6 runs (122 atoms): 327 to 567 s each on 16 vCPUs (AMD EPYC, Intel Xeon).", "melt and quench of the insulator on the channel with PET-MAD, 10 runs (307 atoms): 1,372 to 2,188 s each on 16 vCPUs (AMD EPYC, Intel Xeon).", "r²SCAN relaxation of the stack in the DFT code, 10 runs (397 atoms): 341 to 829 s each on 16 vCPUs (AMD EPYC, Intel Xeon)."]}